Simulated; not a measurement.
{"formula": "Zr3RhIrIn3", "space_group": "P-6", "property": "electric field gradients and quadrupole couplings", "method": {"name": "r²SCAN", "program": "dft", "known_error": "These runs use's own PAW data, which differ from the ground state's."}, "notes": ["The gradients are for atoms at rest. Vzz is the tensor's principal value of largest size. A coupling is the size of eQVzz/h, for the isotope's tabulated quadrupole moment Q (Stone, IAEA, INDC(NDS)-0833, 2021).", "Spin–orbit coupling is left out, which can move the gradients at and beside Ir and In. In our tests it moved some heavy elements' by next to nothing, and Bi's in Bi₂Se₃ by over half."], "caution": "Some of these results are doubtful; see the notes after them.", "values": {"sites": {"Zr": {"Vzz_1e21_V_per_m2": 9.11, "asymmetry": 0.21, "isotope": "91Zr", "quadrupole_coupling_size_MHz": 38.8, "highest_NQR_line_MHz": 11.5}, "Rh": {"Vzz_1e21_V_per_m2": 11.0, "asymmetry": 0.0}, "Ir": {"Vzz_1e21_V_per_m2": 28.0, "asymmetry": 0.0, "Vzz_axis": "along c", "isotope": "191Ir", "quadrupole_coupling_size_MHz": 552, "highest_NQR_line_MHz": 276}, "In": {"Vzz_1e21_V_per_m2": -9.97, "asymmetry": 0.55, "isotope": "115In", "quadrupole_coupling_size_MHz": 186, "highest_NQR_line_MHz": 30.2}}}, "structure": {"cell": {"a": 7.469, "c": 3.33}, "sites": [["Zr", "3j", 0.0911, 0.3353, 0], ["Rh", "1b", 0, 0, 0.5], ["Ir", "1d", "1/3", "2/3", 0.5], ["In", "3k", 0.4332, 0.3304, 0.5]], "relaxed_in": "r²SCAN", "starting_structure": "a calculated one from the Open Quantum Materials Database"}, "ground_state": {"method": "r²SCAN", "program": "dft", "energy_above_hull_meV_per_atom": 0, "magnetic_order": "none"}, "notes_on_the_results": {"notes": ["By Löwdin's projections in the DFT code, Ir's d orbitals hold 8.00 electrons, and dxy + dx²−y² − (dxz + dyz)/2 − dz² is +0.03, with z along the axis of Vzz. These counts move charge from anions to cations, so they compare only between sites with like neighbours, and to about 0.03 electron. A positive imbalance makes Vzz more positive, but uneven p orbitals, which aren't counted, often outweigh it.", "The gradient at Ir is less sure than the known error says.", "At Zr, Rh and In, a coarser mesh of k-points may change the gradient by up to a quarter, or by 0.04 × 10²¹ V/m² where it is small."]}, "run_times": {"this_property": ["r²SCAN single point with electric field gradients (8 atoms, 3,025 k-points): 76 s on 4 vCPUs (Intel Xeon).", "r²SCAN single point with electric field gradients on a coarser k-mesh as a check (8 atoms, 1,425 k-points): 58 s on 4 vCPUs (Intel Xeon).", "r²SCAN single point (8 atoms, 735 k-points): 37 s on 4 vCPUs (AMD EPYC).", "Together these used 11 vCPU-minutes."]}}